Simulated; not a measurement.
{"formula": "K4BiTa3O12", "space_group": "Im-3m", "property": "spin–orbit splittings at the band edges", "method": {"name": "r²SCAN with spin–orbit coupling", "program": "dft", "known_error": "In our tests on 11 semiconductors with no atom heavier than tellurium, r²SCAN's split-off energies were typically 5% under the measured ones (in Carrier and Wei, arXiv:cond-mat/0403409), while its gaps are usually too narrow, and its spin splittings have had only one test against measurement (Sakano et al., arXiv:1205.3005)."}, "notes": ["The bands, and so the gap, were made self-consistent with spin–orbit coupling, with no atom moved.", "The crystal has an inversion, which with time reversal keeps every level twofold, so no band's spins are split.", "The remaining notes are on the crystal's structure and ground state.", "The gap in r²SCAN is typically 20 to 30% too narrow, by our tests."], "structure": {"cell": {"a": 8.056}, "sites": [["K", "8c", 0.25, 0.25, 0.25], ["Bi", "2a", 0, 0, 0], ["Ta", "6b", 0, 0.5, 0.5], ["O", "12d", 0.25, 0, 0.5], ["O", "12e", 0.2569, 0, 0]], "relaxed_in": "r²SCAN", "starting_structure": "a calculated one from the Alexandria database"}, "values": {"r²SCAN_gap_without_the_coupling_eV": 1.29, "r²SCAN_gap_with_the_coupling_eV": 1.33, "valence_top_at": "H", "conduction_bottom_at": "Γ", "valence_spin_splitting_meV": 0, "valence_spin_splitting_coefficient_α_eV_Å": 0, "conduction_spin_splitting_meV": 0, "conduction_spin_splitting_coefficient_α_eV_Å": 0}, "ground_state": {"method": "r²SCAN", "program": "dft", "energy_above_hull_meV_per_atom": 20, "magnetic_order": "none"}, "notes_on_the_results": {"notes": ["Without the coupling, the valence edge at H is a threefold level. With it, the second pair of levels there lies under 1 meV lower than the first, and the third 19 meV lower. The closest fit to one threefold level has a split-off energy of 19 meV. That doesn't count as a value, since without the coupling another level lies 750 meV lower, and the coupling here may be strong enough to mingle the two.", "Without the coupling, the conduction edge isn't a threefold level that lies clear of the other bands, so it gets no split-off energy."]}, "run_times": {"this_property": ["r²SCAN+SOC single point with band energies (20 atoms, 32 k-points, with a search for the band edges over many further k-points): 20 s on 16 vCPUs (Intel Xeon)."]}}